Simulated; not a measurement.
{"material": "amorphous SiO₂/largely crystalline HfO₂ with an oxide layer of 75% Ba and 25% Dy", "family": "dipole layers between amorphous silica and largely crystalline hafnia", "design": {"dopant": "Ba", "codopant": "Dy", "share": 25}, "added_cations_1e14_per_cm2": {"Ba": 5.44, "Dy": 1.81}, "method": "Learned potentials made this structure. NEP89 quenched the two films, and PET-MAD relaxed them, and then, with every mass set to 25 u, melted the middle of the stack at 5000 K, held it at 3200 K for 4.5 ps, cooled it to 1400 K in 9 ps and then to 100 K, and relaxed it. r²SCAN in our DFT code at 500 eV (PAW, Γ point, dipole correction) then relaxed it for up to 12 steps, towards 0.12 eV/Å. Atoms tagged 0 stayed where the potentials put them, and those tagged 2 moved as one body. The undoped stacks' and crystalline oxides' values were calculated beforehand in our DFT code, with the same PAW files. A threshold shift is the vacuum step of a blank, which is the same stack with a layer of HfO₂, less this stack's. The learned potential is poor for open 4f shells, so it melted Y in place of Dy, and only the DFT relaxation tells the two apart. There Dy is trivalent, with its 4f electrons held in the core, so their levels are left out of the gap.", "check_against_measurements": "This method missed its check: for six elements, differences between mean shifts were 0.32 V off, where 0.25 was allowed and predicting no change gives 0.44. That supports a large change's direction, and not its size. The other quantities are unchecked. No measured shift was compared for Ba. Measured with Dy alone, in other stacks: about −0.25 V from a 1 nm cap, of which an unknown share reached the interface (Van Elshocht et al., Journal of Vacuum Science and Technology B 27, 209, 2009).", "limits": "There is no silicon channel, gate metal or fixed charge, and the layer was put at the interface by hand. The potentials have no explicit long-range electrostatics. PET-MAD's energies favour large dipoles more than r²SCAN's do, so it probably exaggerates differences between layers. The slab's free faces can set its gap. The melt's height is fixed by an assumed volume for each oxide, which the added thickness mostly repeats.", "note": "This is one small glass. Its step scatters from glass to glass by 0.6 to 1.2 V, depending on the layer, so only the mean of many is a prediction. A state's shares are as our DFT code divides it among the atoms, and another division would give other shares.", "caution": "Some of these results are doubtful; see the notes after them.", "zero_of_the_shifts": "The blank only adds HfO₂ to HfO₂, which should shift nothing, yet its vacuum step lies 0.26 ± 0.05 V from that of the stack with no layer, for an unknown cause. So the zero of these shifts is unsure by about that much, and those from the blank were mostly more negative than the measured ones.", "threshold_shift_of_all_cells_V": {"mean": -1.202, "standard_error": 0.08, "cells": 128, "mean_from_the_stack_with_no_layer": -0.937}, "r2SCAN": {"vacuum_step_hafnia_less_silica_eV": 0.392, "slab_gap_eV": 3.498, "highest_filled_state_shares": {"O": 0.93, "Si": 0.01, "Hf": 0.03, "Ba": 0.03, "Dy": 0.0}, "lowest_empty_state_shares": {"O": 0.51, "Si": 0.06, "Hf": 0.01, "Ba": 0.4, "Dy": 0.01}, "threshold_shift_V": -1.166, "largest_force_left_eV_per_angstrom": 0.108, "dopants": {"Ba": {"effective_coordination_number": 5.16, "oxygen_bond_angstrom": 2.695, "share_of_its_oxygens_on_Si": 0.52, "share_of_its_oxygens_on_Hf": 0.44}, "Dy": {"effective_coordination_number": 4.71, "oxygen_bond_angstrom": 2.195, "share_of_its_oxygens_on_Si": 0.5, "share_of_its_oxygens_on_Hf": 0.25}}, "Si_O_Si_bridges": 43, "oxygens_on_one_Si": 10, "O_O_bonds": 0}, "structure_from_the_learned_potentials": {"cell_angstrom": [10.5, 10.5, 30.0], "elements": "O O O O O O Si O O O O Si O Si O O O O O O Si Si O O O Si O O Si Si O O Si O O O Si Si O O O Si O Si O Si O O O O O Si Si Si O O Si Si O Si O Si O Si O O O Si O O O Si O O O Hf O O O Hf Hf Hf O O O Hf Hf O O O O O O O O O O O Hf O O Hf O Hf O Hf O O Hf Hf O O Hf O O Hf Hf Hf O O O O O Hf Hf Hf O O O O O O Hf O O O Hf Hf O O Hf Hf O O O Ba Ba O O O Ba Dy O Ba O O O Dy Ba Ba O", "tags": "10001101011011010100010001101011110100110100101110011000110110110010001012112222121121221212222111111221211221212112211222212111121221121112221211111111111111111", "positions_angstrom": [[7.191, 2.701, 11.74], [0.661, 9.747, 8.401], [6.392, 0.08, 6.137], [7.056, 6.276, 8.026], [9.097, 0.892, 12.004], [6.567, 4.43, 9.898], [3.548, 4.322, 8.648], [0.904, 1.269, 13.297], [1.014, 5.761, 5.779], [2.182, 8.717, 10.415], [5.932, 7.521, 13.193], [2.032, 4.522, 6.077], [3.335, 7.081, 11.802], [6.366, 9.244, 10.147], [0.21, 8.219, 6.283], [8.61, 1.942, 9.644], [8.786, 9.761, 7.126], [3.557, 5.282, 9.938], [6.623, 9.384, 8.551], [3.448, 2.837, 9.296], [7.683, 5.137, 8.957], [3.517, 8.719, 11.41], [4.848, 4.446, 7.679], [6.923, 8.059, 6.201], [3.56, 4.6, 5.426], [10.274, 6.426, 9.768], [2.288, 4.852, 12.455], [0.083, 6.417, 8.19], [1.632, 10.018, 9.66], [8.781, 2.547, 8.151], [7.108, 7.939, 10.788], [0.278, 4.367, 14.338], [10.035, 7.87, 12.253], [0.081, 9.325, 12.671], [0.452, 0.403, 6.023], [1.112, 5.791, 10.409], [10.4, 6.648, 6.58], [6.131, 1.59, 6.704], [0.376, 6.663, 12.917], [8.547, 7.64, 12.887], [1.228, 3.154, 5.629], [1.229, 5.447, 13.677], [7.602, 1.926, 7.263], [0.953, 1.858, 6.59], [10.052, 7.8, 10.622], [5.069, 4.354, 6.072], [8.869, 5.659, 9.963], [4.808, 8.959, 10.443], [4.985, 4.083, 12.194], [2.431, 1.623, 7.199], [10.278, 2.245, 7.644], [0.146, 0.395, 12.214], [7.92, 1.432, 11.025], [3.51, 1.493, 8.391], [5.62, 2.829, 5.752], [5.017, 1.381, 7.857], [7.124, 7.13, 12.223], [6.429, 4.174, 11.537], [8.871, 6.285, 6.093], [2.561, 5.798, 11.113], [0.937, 0.517, 10.75], [7.275, 6.494, 6.435], [7.223, 5.485, 12.165], [8.604, 9.077, 16.843], [2.263, 4.556, 7.689], [8.531, 4.134, 8.019], [6.87, 0.183, 10.803], [10.399, 9.663, 6.956], [6.222, 5.468, 5.68], [3.064, 0.186, 9.2], [9.904, 8.602, 16.026], [7.186, 9.444, 7.016], [9.507, 6.557, 18.938], [4.097, 10.217, 24.562], [5.869, 1.448, 18.83], [9.289, 8.031, 20.363], [9.333, 2.57, 22.561], [7.593, 7.777, 24.517], [7.599, 10.219, 24.565], [5.844, 3.818, 24.145], [5.804, 2.755, 20.407], [7.596, 1.159, 23.04], [5.475, 4.103, 18.802], [7.556, 1.395, 20.86], [4.094, 2.524, 24.512], [0.792, 0.297, 18.917], [4.099, 6.404, 23.039], [9.346, 0.04, 22.751], [5.665, 6.639, 18.943], [4.093, 4.967, 24.57], [9.357, 1.252, 18.994], [2.339, 2.564, 22.559], [0.599, 4.964, 24.574], [9.341, 7.818, 22.559], [5.848, 0.041, 22.747], [7.398, 8.048, 16.364], [9.572, 4.071, 18.844], [2.4, 4.16, 18.875], [2.393, 2.733, 20.49], [7.603, 6.659, 20.779], [7.597, 3.844, 20.455], [5.848, 9.069, 24.137], [5.842, 2.567, 22.556], [4.027, 5.359, 19.506], [7.594, 4.969, 24.574], [9.381, 2.696, 20.417], [8.897, 9.085, 18.492], [0.589, 2.522, 24.515], [9.343, 3.819, 24.149], [5.855, 8.086, 20.406], [5.848, 5.288, 22.755], [4.064, 3.951, 20.913], [7.596, 6.407, 23.044], [4.088, 9.158, 20.529], [2.377, 9.393, 18.69], [2.35, 9.066, 24.137], [0.6, 6.401, 23.042], [7.54, 0.163, 19.113], [2.181, 6.231, 14.695], [2.355, 7.813, 22.552], [7.588, 2.526, 24.517], [4.103, 7.775, 24.51], [9.347, 5.292, 22.762], [2.308, 8.133, 20.373], [4.096, 1.155, 23.037], [0.67, 5.331, 19.416], [0.601, 6.686, 20.937], [5.907, 9.382, 18.78], [0.476, 9.185, 20.314], [0.604, 7.772, 24.509], [4.149, 0.229, 16.885], [2.348, 5.286, 22.752], [9.347, 9.07, 24.142], [0.669, 1.424, 20.838], [2.344, 6.646, 18.983], [0.597, 10.213, 24.568], [7.838, 5.304, 19.067], [4.162, 0.055, 18.885], [0.646, 3.931, 20.813], [2.344, 0.038, 22.748], [0.595, 1.154, 23.042], [2.345, 3.818, 24.145], [4.087, 6.707, 20.975], [5.849, 7.816, 22.552], [4.458, 7.701, 15.538], [9.136, 6.234, 15.377], [9.914, 1.83, 15.538], [4.963, 4.899, 15.556], [7.622, 9.234, 20.645], [3.508, 9.777, 12.589], [4.131, 2.865, 16.875], [5.814, 6.529, 16.762], [2.48, 1.484, 18.899], [2.074, 8.877, 16.021], [4.135, 1.404, 20.843], [7.955, 0.09, 16.734], [0.736, 0.501, 16.987], [4.284, 6.133, 13.973], [3.171, 2.037, 12.188], [5.759, 9.695, 15.053], [7.59, 5.275, 17.136]]}, "structure_after_r2SCAN": {"cell_angstrom": [10.5, 10.5, 30.0], "elements": "O O O O O O Si O O O O Si O Si O O O O O O Si Si O O O Si O O Si Si O O Si O O O Si Si O O O Si O Si O Si O O O O O Si Si Si O O Si Si O Si O Si O Si O O O Si O O O Si O O O Hf O O O Hf Hf Hf O O O Hf Hf O O O O O O O O O O O Hf O O Hf O Hf O Hf O O Hf Hf O O Hf O O Hf Hf Hf O O O O O Hf Hf Hf O O O O O O Hf O O O Hf Hf O O Hf Hf O O O Ba Ba O O O Ba Dy O Ba O O O Dy Ba Ba O", "tags": "10001101011011010100010001101011110100110100101110011000110110110010001012112222121121221212222111111221211221212112211222212111121221121112221211111111111111111", "positions_angstrom": [[7.236, 2.672, 11.731], [0.661, 9.747, 8.401], [6.392, 0.08, 6.137], [7.056, 6.276, 8.026], [9.13, 0.866, 12.002], [6.578, 4.389, 9.87], [3.548, 4.322, 8.648], [0.965, 1.259, 13.273], [1.014, 5.761, 5.779], [2.219, 8.696, 10.364], [5.981, 7.572, 13.006], [2.032, 4.522, 6.077], [3.359, 7.074, 11.754], [6.413, 9.212, 10.146], [0.21, 8.219, 6.283], [8.629, 1.92, 9.632], [8.786, 9.761, 7.126], [3.604, 5.325, 9.888], [6.623, 9.384, 8.551], [3.448, 2.837, 9.296], [7.683, 5.137, 8.957], [3.541, 8.7, 11.375], [4.848, 4.446, 7.679], [6.923, 8.059, 6.201], [3.56, 4.6, 5.426], [10.295, 6.401, 9.767], [2.368, 4.808, 12.357], [0.083, 6.417, 8.19], [1.637, 10.008, 9.657], [8.781, 2.547, 8.151], [7.196, 7.896, 10.687], [0.428, 4.322, 14.228], [10.109, 7.841, 12.234], [0.145, 9.303, 12.631], [0.452, 0.403, 6.023], [1.139, 5.73, 10.36], [10.4, 6.648, 6.58], [6.131, 1.59, 6.704], [0.505, 6.649, 12.846], [8.623, 7.575, 12.816], [1.228, 3.154, 5.629], [1.359, 5.416, 13.576], [7.602, 1.926, 7.263], [0.953, 1.858, 6.59], [10.123, 7.785, 10.595], [5.069, 4.354, 6.072], [8.88, 5.649, 9.959], [4.853, 8.953, 10.445], [5.0, 3.996, 12.136], [2.431, 1.623, 7.199], [10.278, 2.245, 7.644], [0.178, 0.378, 12.226], [7.963, 1.405, 11.021], [3.51, 1.493, 8.391], [5.62, 2.829, 5.752], [5.017, 1.381, 7.857], [7.21, 7.093, 12.137], [6.449, 4.129, 11.511], [8.871, 6.285, 6.093], [2.592, 5.797, 11.061], [0.947, 0.503, 10.741], [7.275, 6.494, 6.435], [7.228, 5.45, 12.11], [8.999, 9.193, 16.448], [2.263, 4.556, 7.689], [8.531, 4.134, 8.019], [6.92, 0.144, 10.813], [10.399, 9.663, 6.956], [6.222, 5.468, 5.68], [3.064, 0.186, 9.2], [10.311, 8.81, 15.628], [7.186, 9.444, 7.016], [9.921, 6.55, 18.518], [4.546, 10.23, 24.161], [6.292, 1.462, 18.439], [9.723, 8.034, 19.96], [9.782, 2.583, 22.16], [8.042, 7.79, 24.116], [8.048, 10.232, 24.164], [6.293, 3.831, 23.744], [6.254, 2.747, 20.04], [8.045, 1.172, 22.638], [6.01, 4.139, 18.49], [7.995, 1.4, 20.46], [4.544, 2.537, 24.111], [1.247, 0.314, 18.549], [4.548, 6.417, 22.638], [9.795, 0.053, 22.35], [6.154, 6.643, 18.578], [4.543, 4.98, 24.169], [9.777, 1.276, 18.578], [2.788, 2.577, 22.158], [1.048, 4.977, 24.173], [9.79, 7.831, 22.158], [6.297, 0.054, 22.346], [7.842, 8.118, 15.974], [10.006, 4.066, 18.414], [2.854, 4.157, 18.494], [2.846, 2.743, 20.1], [8.048, 6.666, 20.393], [8.066, 3.842, 20.116], [6.298, 9.082, 23.736], [6.291, 2.58, 22.155], [4.478, 5.37, 19.124], [8.043, 4.982, 24.173], [9.828, 2.705, 20.015], [9.314, 9.111, 18.084], [1.038, 2.535, 24.114], [9.792, 3.832, 23.748], [6.289, 8.113, 20.026], [6.297, 5.301, 22.354], [4.506, 3.966, 20.517], [8.045, 6.42, 22.643], [4.512, 9.17, 20.115], [2.796, 9.408, 18.277], [2.799, 9.079, 23.736], [1.049, 6.414, 22.641], [7.955, 0.179, 18.735], [2.301, 6.192, 14.611], [2.804, 7.826, 22.151], [8.038, 2.538, 24.116], [4.552, 7.788, 24.109], [9.796, 5.304, 22.361], [2.732, 8.138, 19.966], [4.545, 1.168, 22.636], [1.106, 5.327, 19.038], [1.024, 6.697, 20.53], [6.335, 9.382, 18.376], [0.899, 9.185, 19.911], [1.054, 7.785, 24.108], [4.563, 0.294, 16.472], [2.797, 5.299, 22.351], [9.796, 9.083, 23.741], [1.115, 1.434, 20.419], [2.777, 6.637, 18.612], [1.046, 10.226, 24.167], [8.169, 5.291, 18.742], [4.585, 0.05, 18.486], [1.08, 3.936, 20.42], [2.793, 0.051, 22.347], [1.044, 1.167, 22.641], [2.794, 3.83, 23.744], [4.541, 6.725, 20.566], [6.298, 7.829, 22.151], [4.714, 7.768, 15.353], [9.866, 6.307, 15.683], [10.057, 2.11, 15.67], [5.278, 4.99, 15.371], [8.059, 9.24, 20.254], [3.489, 9.739, 12.571], [4.592, 2.9, 16.58], [6.267, 6.64, 16.414], [2.958, 1.487, 18.527], [2.407, 9.209, 15.455], [4.59, 1.414, 20.456], [8.288, 0.173, 16.403], [1.178, 0.658, 16.647], [4.406, 6.202, 13.903], [3.144, 2.017, 12.122], [6.126, 9.736, 14.74], [7.963, 5.274, 16.795]]}, "notes_on_the_results": {"known_limit": "Where our DFT code holds a lanthanide's 4f shell in the core, it uses pslibrary's PAW files with an added f projector. That projector was set by agreement with VASP, so a repeat in VASP isn't wholly independent. "}, "run_times": ["melt and quench of 2 cells with the learned potential PET-MAD, 64 runs (161 atoms): 2,192 to 5,043 s each on 4 vCPUs (AMD EPYC, Intel Xeon).", "r²SCAN relaxation in our DFT code, 128 runs (161 atoms): 113 to 1,314 s each on 16 vCPUs (AMD EPYC, Intel Xeon).", "HSE06 single point in our DFT code, 4 runs (161 atoms): 537 to 1,134 s each on 16 vCPUs (AMD EPYC, Intel Xeon)."]}